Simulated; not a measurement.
{"formula": "In2CrSnCl6", "space_group": "P-1", "property": "relaxed structure and formation energy", "method": {"name": "r²SCAN+U+rVV10 (U = 1 eV on Cr)", "program": "dft", "known_error": "On oxides and halides with a U in our tests, it missed measured formation enthalpies by 0.03 eV per atom and volumes by 2% on average. Its competing phases and elements may have used any of our builds. Put on one zero, their energies agreed within 0.13 meV per atom in nine of ten, but about one magnetic run in fifty ended in another state."}, "notes": ["A learned potential took the relaxation's first steps, and DFT finished it. No distortion of lower symmetry was looked for, except any that an order of spins or orbitals brings, so the crystal may be unstable against one.", "The values with spin–orbit coupling rest on a further run, with no atom moved and the spins started along c. All the others leave it out.", "The hull is built from a list of measured and predicted phases of these elements, in the same method. Most of those were relaxed by a learned potential and then loosely by DFT, which in a few left the potential's cell as it was.", "The energies of the metals with a U, and of O₂, F₂ and Cl₂, each have a shift that is fitted to measured formation enthalpies.", "A label such as Cl1 counts that element's sites, in the structure's order.", "The formation energy is relative to fcc In, Cr's fitted energy, grey Sn and Cl₂'s fitted energy.", "Our list of phases has no other structure of this formula, so none was compared.", "Its gap is called direct or indirect in the zone of the magnetic cell, which is twice as large as the crystal's primitive cell and folds its bands.", "In our tests on five chlorides and bromides, the gap in r²SCAN with a U was up to 1.5 eV too narrow.", "r²SCAN+U+rVV10 can choose the wrong magnetic order, or give one to a crystal that really has none.", "With a U, an order of the d orbitals can distort a crystal far more than it really does."], "caution": "Some of these results are doubtful; see the notes after them.", "structure": {"cell": {"a": 7.059, "b": 7.104, "c": 7.281, "alpha": 119.02, "beta": 116, "gamma": 90.66}, "sites": [["In", "2i", 0.2253, 0.7665, 0.4993], ["Cr", "1a", 0, 0, 0], ["Sn", "1e", 0.5, 0.5, 0], ["Cl", "2i", 0.1541, 0.6951, 0.9821], ["Cl", "2i", 0.2078, 0.2018, 0.4974], ["Cl", "2i", 0.3167, 0.1809, 0.0402]], "relaxed_in": "r²SCAN+U+rVV10 (U = 1 eV on Cr)", "before_relaxation": {"source": "a calculated one from the Alexandria database", "space_group": "R-3", "cell": {"a": 7.512, "c": 17.617}, "sites": [["In", "6c", 0, 0, 0.227], ["Cr", "3a", 0, 0, 0], ["Sn", "3b", 0, 0, 0.5], ["Cl", "18f", 0.0312, 0.4502, 0.7489]]}}, "values": {"formation_energy_eV_per_atom": -1.083, "energy_above_hull_meV_per_atom": 67, "band_gap_eV": 1.17, "gap_is_direct": false, "least_direct_gap_eV": 1.21, "density_g_per_cm3": 3.7, "volume_Å3_per_atom": 27.51, "magnetic_order": "antiferromagnetic", "kind_of_order_is_decided_in_this_method": true, "net_moment_μB_per_formula_unit": 0.0, "formation_energy_with_spin_orbit_eV_per_atom": -1.076, "band_gap_with_spin_orbit_eV": 1.16, "dimensions_of_bonding": 3, "is_polar": false, "nearest_neighbours_Å": {"Cr–Cl": 2.39, "Sn–Cl": 2.79, "In–Cl": 3.08}, "neighbours": {"In": "6 Cl at 3.08 to 3.34 Å [3 more Cl at 3.99 to 4.02 Å]", "Cr": "6 Cl (2 at 2.39, 2 at 2.41 and 2 at 2.75 Å) [CrCl₆ octahedron, uneven bonds]", "Sn": "6 Cl (2 at 2.79 and 4 at 2.81 Å) [SnCl₆ octahedron, angles 84 to 96°]", "Cl1": "1 Cr at 2.41 Å, 1 Sn at 2.81 Å (Cr–Cl–Sn 150°) and 2 In at 3.26 and 3.34 Å", "Cl2": "1 Cr at 2.75 Å, 1 Sn at 2.81 Å and 2 In at 3.08 and 3.10 Å", "Cl3": "1 Cr at 2.39 Å, 1 Sn at 2.79 Å (Cr–Cl–Sn 147°) and 2 In at 3.33 Å"}, "lowest_mixture_of_other_formulas": [{"formula": "InCl3", "space_group": "C2/m", "share_of_atoms": 0.333, "formation_energy_eV_per_atom": -1.377, "structure_is_by_analogy": true}, {"formula": "CrCl2", "space_group": "Pnnm", "share_of_atoms": 0.3, "formation_energy_eV_per_atom": -1.346, "structure_is_from": "the Materials Project"}, {"formula": "In7Cl9", "space_group": "Pa-3", "share_of_atoms": 0.267, "formation_energy_eV_per_atom": -1.074, "structure_is_from": "the Materials Project"}, {"formula": "Sn", "share_of_atoms": 0.1}], "energy_above_that_mixture_meV_per_atom": 67}, "notes_on_the_results": {"notes": ["The crystal's relaxation began in space group R-3 with 10 atoms in the primitive cell, and didn't keep that symmetry.", "Through its 6 Cl, In shares edges with 3 In, 2 Cr and 2 Sn, and corners with 2 Cr and 2 Sn. Through its 6 Cl, Cr shares edges with 4 In, and corners with 4 In and 6 Sn. Through its 6 Cl, Sn shares edges with 4 In, and corners with 4 In and 6 Cr.", "In rougher runs, whose k-points may differ, another magnetic order lies only 1.1 meV per Cr above the one that is given, and has a gap in r²SCAN+U+rVV10 that is about 0.4 eV narrower.", "Occupations of the d shells' natural orbitals, out of 1 for each spin, with U = 1 eV on Cr: Cr, majority 0.99 × 3, 0.96, 0.28 and minority 0.17, 0.09, 0.05, 0.04 × 2.", "The electrons with a U may settle in several states, and this is the lowest that a search found in this cell. The orbitals with a U have less symmetry than the starting structure, and the atoms were free to follow."]}, "run_times": {"relaxation_and_ground_state": ["The learned potential PET-OMat, first guess at the structure, which DFT may not use (10 atoms): 10 s on 4 vCPUs (AMD EPYC).", "r²SCAN+U+rVV10 single point, 2 runs (10 atoms, 50 k-points, spin-polarised): 29 to 37 s each on 4 vCPUs (Intel Xeon).", "r²SCAN+U+rVV10 search for the lowest filling of the orbitals, 3 runs (spin-polarised, light settings): from 26 s (10 atoms, 12 k-points) to 2.0 min (10 atoms, 2×2×2 k-mesh) on 4 vCPUs (Intel Xeon), summing to 3.1 min.", "r²SCAN+U+rVV10 single point, 4 runs (10 atoms, 50 k-points, spin-polarised): 33 to 39 s each on 4 vCPUs (Intel Xeon), summing to 2.4 min.", "r²SCAN+U+rVV10 single point, 13 runs (spin-polarised): from 11 s (20 atoms, 12 k-points, light settings) to 30 s (10 atoms, 192 k-points) on 16 vCPUs (Intel Xeon), summing to 4.0 min.", "r²SCAN+U+rVV10 relaxation, 5 runs (spin-polarised): from 43 s (10 atoms, 180 k-points, 2 steps) to 2.0 min (10 atoms, 5×5×5 k-mesh, 13 steps) on 16 vCPUs (Intel Xeon), summing to 5.4 min.", "r²SCAN+U+rVV10 single point with band energies, 3 runs (20 atoms, spin-polarised): from 23 s (12 k-points, bands at 14 k-points) to 98 s (90 k-points, bands at 89 k-points) on 16 vCPUs (Intel Xeon), summing to 2.9 min.", "r²SCAN+U+rVV10+SOC single point with band energies (20 atoms, 12 k-points, bands at 14 k-points): 77 s on 16 vCPUs (Intel Xeon).", "Together these used 4.1 vCPU-hours."]}}